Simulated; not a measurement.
{"formula": "Y2MgAu4In", "space_group": "P4/mmm", "property": "relaxed structure and formation energy", "method": {"name": "r²SCAN", "program": "our DFT code", "known_error": "On alloys and other crystals with few anions or none in our tests, it missed measured formation enthalpies by 0.05 eV per atom and volumes by 1.5% on average. Its competing phases and elements may have used any of our builds. Put on one zero, their energies agreed within 0.13 meV per atom in nine of ten, but about one magnetic run in fifty ended in another state."}, "notes": ["A learned potential took the relaxation's first steps, and DFT finished it. No distortion of lower symmetry was looked for, except any that an order of spins or orbitals brings, so the crystal may be unstable against one.", "The values with spin–orbit coupling rest on a further run, with no atom moved. All the others leave it out. In our tests on six compounds, our DFT code and VASP differed by 0.01 eV per atom on average in the coupling's effect on the formation energy.", "The hull is built from a list of measured and predicted phases of these elements, in the same method. Most of those were relaxed by a learned potential and then loosely by DFT, which in a few left the potential's cell as it was.", "In our tests the cohesive energies of 22 transition metals missed by 0.4 eV per atom on average, and a compound carries its elements' errors in proportion.", "The states at the Fermi level are averaged over about 0.1 eV.", "A label such as Y1 counts that element's sites, in the structure's order.", "The formation energy is relative to hcp Y (ferromagnetic in r²SCAN, unlike the real metal; the moments lower that metal by about 40 meV per Y atom), hcp Mg, fcc Au and tetragonal In.", "Our list of phases has no other structure of this formula, so none was compared."], "values": {"formation_energy_eV_per_atom": -0.795, "energy_above_hull_meV_per_atom": 28, "cohesive_energy_eV_per_atom": 4.05, "band_gap_eV": 0.0, "states_at_fermi_level_per_eV_per_atom": 0.44, "unenhanced_sommerfeld_coefficient_mJ_per_K2_per_mol_of_atoms": 1.05, "density_g_per_cm3": 11.04, "volume_Å3_per_atom": 20.77, "magnetic_order": "none", "formation_energy_with_spin_orbit_eV_per_atom": -0.807, "band_gap_with_spin_orbit_eV": 0.0, "states_at_fermi_level_with_spin_orbit_per_eV_per_atom": 0.43, "dimensions_of_bonding": 3, "is_polar": false, "nearest_neighbours_Å": {"Mg–Au": 2.96, "Y–Au": 2.96, "Au–In": 3.04}, "neighbours": {"Y1": "8 Au at 3.04 Å, 4 In at 3.46 Å and 2 Mg at 3.47 Å", "Y2": "8 Au at 2.96 Å, 4 Mg at 3.46 Å and 2 In at 3.47 Å", "Mg": "8 Au at 2.96 Å and 6 Y (4 at 3.46 and 2 at 3.47 Å)", "Au": "4 Y (2 at 2.96 and 2 at 3.04 Å), 2 Mg at 2.96 Å, 2 In at 3.04 Å and 5 Au (1 at 3.34 and 4 at 3.46 Å)", "In": "8 Au at 3.04 Å and 6 Y (4 at 3.46 and 2 at 3.47 Å)"}, "lowest_mixture_of_other_formulas": [{"formula": "YAu2", "space_group": "I4/mmm", "share_of_atoms": 0.375, "formation_energy_eV_per_atom": -0.919, "structure_is_from": "the Materials Project"}, {"formula": "YAuIn", "space_group": "P-62m", "share_of_atoms": 0.375, "formation_energy_eV_per_atom": -0.868, "structure_is_from": "the Materials Project"}, {"formula": "MgAu", "space_group": "Pm-3m", "share_of_atoms": 0.25, "formation_energy_eV_per_atom": -0.61, "structure_is_from": "the Materials Project"}], "energy_above_that_mixture_meV_per_atom": 28}, "structure": {"cell": {"a": 4.893, "c": 6.94}, "sites": [["Y", "1a", 0, 0, 0], ["Y", "1d", 0.5, 0.5, 0.5], ["Mg", "1b", 0, 0, 0.5], ["Au", "4i", 0, 0.5, 0.2595], ["In", "1c", 0.5, 0.5, 0]], "relaxed_in": "r²SCAN", "before_relaxation": {"source": "a calculated one from the Open Quantum Materials Database", "space_group": "P4/mmm", "cell": {"a": 4.916, "c": 7.021}, "sites": [["Y", "1a", 0, 0, 0], ["Y", "1d", 0.5, 0.5, 0.5], ["Mg", "1b", 0, 0, 0.5], ["Au", "4i", 0, 0.5, 0.2599], ["In", "1c", 0.5, 0.5, 0]]}}, "notes_on_the_results": {"notes": ["No lower state came from starting with parallel or opposed spins."]}, "run_times": {"relaxation_and_ground_state": ["The learned potential PET-MAD, first guess at the structure, which DFT may not use (8 atoms): 13 s on 4 vCPUs (AMD EPYC).", "Our DFT code, r²SCAN single point, 13 runs: from 6 s (8 atoms, 245 k-points, light settings) to 41 s (16 atoms, 5×5×5 k-mesh, spin-polarised, light settings) on 4 vCPUs (AMD EPYC), summing to 3.2 min.", "Our DFT code, r²SCAN single point, 2 runs (16 atoms, spin-polarised, light settings): 12 s (96 k-points) and 14 s (128 k-points) on 16 vCPUs (AMD EPYC).", "Our DFT code, r²SCAN relaxation (8 atoms, 216 k-points, 4 steps): 13 s on 4 vCPUs (AMD EPYC).", "Our DFT code, r²SCAN single point with band energies (8 atoms, 256 k-points, bands at 144 k-points): 19 s on 4 vCPUs (AMD EPYC).", "Our DFT code, r²SCAN single point with density of states (8 atoms, 108 k-points, 864-point k-mesh for the density of states): 15 s on 4 vCPUs (AMD EPYC).", "Our DFT code, r²SCAN+SOC single point with density of states (8 atoms, 108 k-points, 864-point k-mesh for the density of states): 16 s on 16 vCPUs (AMD EPYC).", "Together these used 28 vCPU-minutes."]}}